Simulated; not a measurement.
{"formula": "Sc2BiO", "space_group": "P4/nmm", "property": "orbital make-up of the electronic states", "method": {"name": "r²SCAN, with Löwdin's projections of the states", "program": "our DFT code", "known_error": "In our tests on 61 crystals, our DFT code and VASP agreed within 0.05 eV on a centre and 1 point on a share nine times in ten, but another choice of orbitals often changes a share by 10 to 60% of itself, and typically moves a centre by 0.1 eV, or by 0.3 for an early metal's d and 0.7 for a metal's p."}, "notes": ["Our DFT code projects the states on free atoms' orbitals, made orthogonal by Löwdin's method, and our own script averages over energy, so counts and shares are approximate.", "A shell's centre is the mean energy of the middle 80% of its filled states, over all its element's atoms, and its marks are the means around their 10% and 90% points. Its count includes its share of the bonds, so a formally empty shell has one too.", "What a shell has below the lowest energy that is counted, as in the 2s bands of N, O and F, is left out, so its count can be short.", "Energies are from the Fermi level, and states are counted down to −12 eV, or −17 for Bi 6s. A shell may have gaps between its marks, so its centre is a mean and needn't be a level. Weight in a distant band can pull a mark far out, and the centre too.", "Densities of states are of both spins, and are converged to about 5%, except beside narrow peaks and in dips. Those at the Fermi level are averaged over about 0.1 eV, so beside a steep edge they take in its tail.", "The rest of the states lies in shells that aren't named, such as most elements' outer s, or in no orbital, as between the atoms. Most metals' empty p shells aren't projected on, so their neighbours' counts and shares take in part of that weight.", "The d shell of Sc is wide enough to take in part of the neighbours' states, so its weight in the filled states and at the Fermi level can be too high.", "These states are calculated without spin–orbit coupling, which would split Bi 6p."], "structure": {"origin_choice": 2, "cell": {"a": 4.22, "c": 8.418}, "sites": [["Sc", "2a", 0.75, 0.25, 0], ["Sc", "2c", 0.25, 0.25, 0.3259], ["Bi", "2c", 0.25, 0.25, 0.6864], ["O", "2c", 0.25, 0.25, 0.0677]], "relaxed_in": "r²SCAN", "starting_structure": "a calculated one from the Alexandria database"}, "values": {"filled_shells": {"Sc 3d": {"electrons_per_atom": 1.7, "centre_eV": -3.25, "lower_mark_eV": -7.6, "upper_mark_eV": -0.2}, "Bi 6s": {"electrons_per_atom": 1.7, "centre_eV": -11.82, "lower_mark_eV": -12.3, "upper_mark_eV": -10.5}, "Bi 6p": {"electrons_per_atom": 4.0, "centre_eV": -3.21, "lower_mark_eV": -5.0, "upper_mark_eV": -1.9}, "O 2p": {"electrons_per_atom": 5.0, "centre_eV": -6.72, "lower_mark_eV": -7.5, "upper_mark_eV": -5.6}}, "states_at_the_fermi_level_per_eV_per_atom": 0.46, "mean_states_per_eV_per_atom_in_ranges_from_the_fermi_level": {"−1.5 to 0 eV": 0.19, "−0.3 to 0 eV": 0.44, "0 to 0.3 eV": 0.49, "0 to 1.5 eV": 1.0}, "shares_at_the_fermi_level_percent": {"Sc 3d": 87, "Bi 6p": 5, "O 2p": 2, "the rest": 5}, "states_at_the_fermi_level_per_eV_per_atom_of_its_element": {"Sc 3d": 0.8, "Bi 6s": 0.008, "Bi 6p": 0.096, "O 2p": 0.031}}, "ground_state": {"method": "r²SCAN", "program": "our DFT code", "energy_above_hull_meV_per_atom": 52, "magnetic_order": "none"}, "notes_on_the_results": {"notes": ["Within 1.5 eV of the Fermi level the density of states, per eV and atom and averaged over about 0.1 eV, is highest (1.89) at +1.30 eV. Within 1.5 eV of the Fermi level it is lowest (0.034) at −1.05 eV."]}, "run_times": {"this_property": ["Our DFT code, r²SCAN single point with density of states (8 atoms, 405 k-points, 2,048-point k-mesh for the density of states): 11 s on 16 vCPUs (AMD EPYC)."]}}